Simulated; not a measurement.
{"fragment": "cyclo[C(CHCH2)CHCHCHCH]", "formula": "C7H7", "face": "Ru(10-11)", "about": "Part of a network of reactions for the thermal atomic layer deposition of Ru on itself. The slab was cut from the crystal at rev-vdW-DF2's lattice (a = 2.711, c = 4.276 Å), and is 6.5 Å thick, with its lowest 50% of atoms held. In rev-vdW-DF2 its surface energy is 10% above that of the lowest face that was tried, (0001). In rev-vdW-DF2's tests of this slab with Cl, CO and an adatom, a finer k-mesh than the energies' moved an energy of adsorption by up to 0.02 eV (1.0%), a wider cell (where the site was the same) by 0.008 eV (0.4%), and more held layers by 0.09 eV (4.8%), where the percentages are of those energies' mean size.", "method": "Plane-wave PAW DFT. rev-vdW-DF2 made the structures and vibrations, from starts that learned potentials proposed, and r²SCAN+rVV10, optB88-vdW and RPBE are single points on those structures. optB88-vdW is close kin to rev-vdW-DF2, so their agreement shows little, and RPBE has no dispersion, so it binds large fragments too weakly. A star marks what is adsorbed. Each fragment is alone in its cell on a clean face, where a film that grows is crowded and rough. Energies are electronic, with no zero-point energy unless they say so. The slab is Ru56, with its lowest 28 atoms held, in a cell of 0.93 nm² by 22.5 Å, with a dipole correction. Its k-mesh is 2×2 shifted for structures and 3×3 for energies, which are extrapolated from a Gaussian smearing of 0.2 eV. Each energy had a search for lower electronic states. rev-vdW-DF2's also tested for a magnet, and the other methods have spin only where it found one. Free molecules and solids were relaxed in rev-vdW-DF2 too, in cells and meshes of their own, and each method has one cutoff for them and the slab. Atoms count as bonded within 1.22 times the sum of their covalent radii plus 0.1 Å, and hollows of different stacking aren't told apart. Wavenumbers are with the slab held still, so by the reduced mass the stretch of a bond to one of its atoms is too low, by up to about half where that atom is much the lighter.", "search": "The learned potential PET-MAD relaxed 112 starts, which were made by docking it at random sites. It then tried 96 changes to the lowest. Another learned potential relaxed 144 more starts. DFT relaxed 5 of the proposed structures.", "known_errors": ["Against 9 binding energies of H, O and small molecules on Ru, Rh and Ir, derived from measurements, the mean absolute error was 0.33 eV (29% of the mean size) in rev-vdW-DF2, 0.49 (43%) in r²SCAN+rVV10, 0.33 (29%) in optB88-vdW and 0.29 (25%) in RPBE. In rev-vdW-DF2, all of them were too strong. RPBE's error is mostly that of NH₃ and two alkanes, which it binds too weakly or not at all. In rev-vdW-DF2, 7 differences between them of over 0.2 eV (0.61 on average) were 25% off, and 100% had the right sign. So rev-vdW-DF2 missed our pass mark (0.2 eV and 25%, with differences under 50% off and 85% right in sign). Trends between faces are barely tested. No measured case had a halogen, a precursor or a large ligand, or was on Mo or a compound.", "A random 75 early fragments were searched again, about three times as hard and from another seed. In rev-vdW-DF2 that found a state over 0.1 eV lower (3% of a mean formation energy) in 6 of them, by at most 0.8 eV. The larger ones among them had had about 50 to 65 starts on PET-MAD, where later ones have 112."], "first_starts_that_became_something_else_on_PET-MAD": {"cyclo[C(CHCH2)CCHCHCH]* + H*": 8, "cyclo[C(CCH2)CHCHCHCH]* + H*": 2, "cyclo[C(CHCH)CHCHCHCH]* + H*": 1, "cyclo[C(CHCH2)CHCCHCH]* + H*": 1}, "formation_energy_eV": {"reaction": "7 CH4(g) → cyclo[C(CHCH2)CHCHCHCH]* + 10.5 H2(g)", "rev-vdW-DF2": 4.54, "r²SCAN+rVV10": 5.17, "optB88-vdW": 4.71, "RPBE": 7.38, "range": "2.84 eV, 52% of their mean size (0.63 eV without RPBE)", "signs": "agree"}, "in_rev-vdW-DF2": {"bonded": "C to 2 Ru; C to 1 Ru (×5)", "bonds_to_the_slab_Å": {"C1–Ru(s)": [2.23, 2.4], "C4–Ru(s)": [2.12], "C7–Ru(s)": [2.18], "C9–Ru(s)": [2.17], "C11–Ru(s)": [2.16], "C13–Ru(s)": [2.2]}, "own_bonds_Å": {"C1–C4": 1.45, "C4–C6": 1.44, "C6–C7": 1.45, "C7–C9": 1.48, "C9–C11": 1.48, "C6–C13": 1.45, "C11–C13": 1.47}, "bader_charge_e": -0.66, "bader_charges_e": {"C1": -0.22, "C4": -0.11, "C6": -0.06, "C7": -0.13, "C9": -0.14, "C11": -0.14, "C13": -0.13}, "work_function_eV": {"clean": 5.2, "with_it": 4.2}, "d_band_centre_of_the_bonded_atoms_when_clean_eV": -1.38, "largest_move_of_a_slab_atom_Å": 0.16, "wavenumbers_cm-1": "94 106 129 242 315 321 363 378 460 495 510 575 622 672 726 732 742 770 807 846 878 909 940 987 1000 1012 1105 1145 1180 1228 1257 1279 1326 1358 1429 2588 2951 2966 3046 3054 3057 3074", "poses_and_their_eV_above_it_on_the_structures_mesh": [["C to 2 Ru; C to 1 Ru (×5)", 0.0], ["C to 2 Ru; C to 1 Ru (×6)", 0.03], ["C to 2 Ru (×3); C to 1 Ru (×4)", 0.06], ["C to 1 Ru (×6); C to 2 Ru", 0.1]], "structure_Å": "C1 0.00 0.00 1.88; H2 -0.54 0.98 2.03; H3 1.02 0.04 2.25; C4 -0.76 -1.20 2.17; H5 -0.27 -2.02 2.71; C6 -2.18 -1.25 1.98; C7 -3.07 -0.10 1.89; H8 -2.81 0.85 2.35; C9 -4.46 -0.60 1.92; H10 -5.20 -0.09 2.55; C11 -4.40 -2.09 1.95; H12 -5.11 -2.65 2.57; C13 -2.97 -2.47 1.95; H14 -2.62 -3.39 2.40; Ru(s) -0.43 1.48 0.03; Ru(s) -0.34 -1.30 0.09; Ru(s) -2.72 0.10 -0.26; Ru(s) -5.36 0.10 0.08; Ru(s) -5.36 -2.65 0.10; Ru(s) -2.70 -2.67 -0.23"}, "run_times": ["a search for a fragment's poses with the learned potential PET-MAD (70 atoms): 442 s on 16 vCPUs (AMD EPYC).", "relaxations with a learned potential, and not DFT (70 atoms): 18 s on one shared H100.", "rev-vdW-DF2 relaxation of a slab, 6 runs (56 to 70 atoms): 27 to 181 s each on 16 vCPUs (AMD EPYC, Intel Xeon).", "rev-vdW-DF2 single point on a slab, with a search for lower electronic states, 4 runs (56 to 70 atoms): 19 to 367 s each on 16 vCPUs (AMD EPYC).", "r²SCAN+rVV10 single point on a slab, with a search for lower electronic states, 2 runs (56 to 70 atoms): 134 to 147 s each on 16 vCPUs (AMD EPYC).", "optB88-vdW single point on a slab, with a search for lower electronic states, 2 runs (56 to 70 atoms): 45 to 127 s each on 16 vCPUs (AMD EPYC, Intel Xeon).", "RPBE single point on a slab, with a search for lower electronic states, 2 runs (56 to 70 atoms): 33 to 65 s each on 16 vCPUs (AMD EPYC, Intel Xeon).", "rev-vdW-DF2 force constants of an adsorbate by finite differences in the DFT code, 3 runs (70 atoms): 293 to 386 s each on 16 vCPUs (AMD EPYC)."]}